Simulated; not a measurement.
{"film": "amorphous In–Ga oxide (In:Ga = 1:5)", "defect": "an oxygen vacancy", "method": "Plane-wave PAW DFT in VASP 6.6.1, with the potentials In_d, Ga_d_GW, Zn, O and H, at 450 eV, in a periodic amorphous cell of about 72 metal atoms, made self-consistent at the one k-point (¼, ¼, ¼). Each run begins with a rough one in PBEsol, which in a charged cell gives a BRMIX warning, as it starts from neutral atoms. Every run is a single point at a structure that r²SCAN relaxed in our DFT code, in a cell that a learned potential had quenched. A defect's structure is a minimum from a search about one site. It needn't be the lowest there, nor its charge the stable one. The cell has one defect for about 100 O, and a uniform background cancels any charge. Its O are matched to the perfect film's by the least movement, which also names any vacant site, and a distance from the defect is from the nearest of that site and its H. r²SCAN and LAK are meta-GGAs, and HSE06 is a screened hybrid. A quadrupole coupling, as NMR sees it, is C_Q = eQV_zz/h, where V_zz is the largest principal value in size of the electric field gradient at the nucleus, with the atoms at rest and no spin. η is that tensor's asymmetry, from 0 to 1, and near 1 the sign of C_Q means little. Q is 2.85783 for ²H, −25.58 for ¹⁷O, 772 for ¹¹⁵In, 107 for ⁷¹Ga and 122 for ⁶⁷Zn, in mb (Pyykkö, Mol. Phys. 116, 1328, 2018), the last good to 8%. The cores are frozen, so their polarisation is left out. The atoms described are any H, any hydroxyl's O, the nearest metal to any H on metal and, where electrons are trapped, the nearby metal or pair of metals whose spheres gain most s electrons in r²SCAN. Beside an H, those must also match the metals that hold the electrons in our DFT code. If that leaves no O or no metal, the most changed one is added, which is that within 4 Å whose 1s level the defect moves most, up or down. In, Ga and Zn count as bonded to O within 2.65, 2.35 and 2.5 Å, and to H within 2.45, 2.2 and 2.25, and H to O within 1.3.", "film's_making": "The film is modelled by 8 cubic, periodic and stoichiometric cells of 180 atoms, with no surface and no hydrogen of their own. A learned potential cooled each from a melt, at 10 K/ps from 1,900 to 700 K, at no pressure. r²SCAN relaxed the cells to zero pressure, though a cube keeps a shear stress of about 1 GPa, and aged them: it put a vacancy (neutral, and +2) or a proton at each O, or a hydride beside each metal atom, relaxed, undid that and relaxed again, and kept any form that was over 0.04 eV lower with no O–O or metal–metal bond. A wider search can still find lower ones. A sputtered or ALD film isn't made so, and its structure may differ.", "known_errors": "Against PySCF's r²SCAN with all electrons in 11 small molecules, the gradients at In, Ga and Zn were on average 10 to 12% too small with the usual potentials, and 2 to 4% with semicore ones, which free the next s and p shells. With either they were about 4% too small at O, and 3% too large at H. In four cells of amorphous InGaZnO₄, semicore potentials raised In's by 10%, Ga's by 9% and Zn's by 4%. No value here is corrected for that. In five defects' cells with the usual potentials, a cutoff of 600 eV or four k-points moved an element's in r²SCAN by under 1% on average. No larger cell was tried, and no second code has repeated a film.", "lab_check": "Against seven measured couplings of Zn, Ga and O in crystalline oxides and hydroxides, r²SCAN's median miss was 20%, which misses our bar of 15%, LAK's 20% and HSE06's 18%. r²SCAN's were 20 to 26% too small at three Ga, 43% at the one Zn, and up to 17% too large at three O. With semicore potentials, which we tried afterwards, its median miss was 18%. We found none at In or H, or in a film.", "series": "Quadrupole couplings: oxygen vacancies in amorphous In–Ga oxide (In:Ga = 1:5)", "cell": {"name": "cell 4, site 106", "atoms_with_no_defect": "In12 Ga60 O108", "side_Å": 13.06, "film's_density_g/cm³": 5.5}, "charge": "+2", "metals_about_the_vacant_site_in_the_perfect_film": "Ga4", "atoms_within_4_Å_of_the_defect_or_described_below,_by_their_numbers_in_this_cell,_xyz_in_Å": "the vacant site: 0.00 0.00 0.00; Ga 22: 0.04 -0.18 -2.19; O 96: 1.24 1.11 -1.50; Ga 46: 2.19 0.75 0.13; O 86: -1.91 -1.37 0.85; O 132: 2.38 -1.07 -0.62; O 115: -1.74 0.22 -2.07; O 157: 1.17 2.29 1.07; O 77: 0.05 -2.04 -1.90; O 82: -0.23 0.15 2.97; Ga 62: 1.32 -2.68 -0.63; O 172: 1.20 -2.50 1.30; O 159: 2.45 0.10 1.87; Ga 34: 0.02 1.94 2.43; Ga 19: -1.85 -0.60 2.46; O 122: -1.90 2.02 2.19; O 120: -2.09 3.00 -0.74; Ga 55: -2.15 2.06 -2.28; Ga 59: 2.72 -1.74 2.02; O 108: 0.50 -0.04 -3.97", "about_this_form": ["The film doesn't go back once this defect is undone, so its changes include a lasting rearrangement."], "nuclei": [{"nucleus": "¹⁷O of atom 86", "is": "the most changed O within 4 Å", "neighbours_(and_how_many_O_each_metal_has)": "Ga at 1.79 Å (4 O), In at 2.00 Å (4 O)", "from_the_defect_Å": 2.5, "in_the_perfect_film": "Ga at 1.82 Å (4 O), Ga at 1.97 Å (5 O), In at 2.19 Å (5 O)", "moved_from_there_Å": 0.35, "in_the_perfect_film_in_r²SCAN": {"C_Q_MHz": 5.78, "η": 0.35}, "C_Q_MHz": {"r²SCAN": -6.26, "LAK": -5.84, "HSE06": -6.54}, "η": {"r²SCAN": 0.7, "LAK": 0.68, "HSE06": 0.71}}, {"nucleus": "⁷¹Ga of atom 55", "is": "the most changed metal within 4 Å", "neighbours": "O at 1.80, 1.80, 1.82 and 1.90 Å; nearest metal Ga at 2.82 Å", "from_the_defect_Å": 3.75, "in_the_perfect_film": "O at 1.86, 1.88, 1.92, 1.99 and 2.20 Å; nearest metal Ga at 3.00 Å", "moved_from_there_Å": 0.59, "in_the_perfect_film_in_r²SCAN": {"C_Q_MHz": -27.0, "η": 0.6}, "C_Q_MHz": {"r²SCAN": 26.1, "LAK": 26.1, "HSE06": 27.0}, "η": {"r²SCAN": 0.69, "LAK": 0.69, "HSE06": 0.71}}], "other_atoms_within_4_Å": {"columns": "the atom (and its neighbours), its distance from the defect in Å, C_Q in MHz in the perfect film in r²SCAN, the same here in r²SCAN, LAK and HSE06, and η here in r²SCAN", "rows": ["Ga 22 (4 O, was 5 O) 2.20 -11.5 10.2 10.2 10.5 0.85", "O 96 (InGa2, was In2Ga2) 2.25 -2.33 5.50 5.18 5.70 0.49", "Ga 46 (5 O) 2.32 -22.4 -20.2 -20.4 -20.8 0.31", "O 132 (Ga3) 2.68 4.84 5.55 5.33 5.66 0.31", "O 115 (Ga3) 2.71 5.49 4.69 4.32 4.90 0.89", "O 157 (InGa2, was InGa) 2.79 5.54 6.63 6.24 6.84 0.29", "O 77 (Ga3) 2.79 5.01 6.71 6.28 6.93 0.31", "O 82 (Ga3) 2.98 6.48 6.19 5.75 6.43 0.15", "Ga 62 (5 O) 3.05 19.7 21.7 21.8 22.3 0.91", "O 172 (Ga3) 3.06 4.89 4.26 3.93 4.46 0.77", "O 159 (Ga3) 3.08 4.71 5.54 5.26 5.67 0.16", "Ga 34 (4 O) 3.12 28.1 21.7 21.8 22.6 0.89", "Ga 19 (4 O) 3.14 27.5 31.0 31.3 32.2 0.54", "O 122 (Ga3) 3.54 5.31 3.22 3.07 3.32 0.76", "O 120 (Ga3) 3.73 4.25 4.78 4.39 5.01 0.41", "Ga 59 (4 O, was 5 O) 3.81 -25.5 -21.3 -21.2 -22.4 0.86", "O 108 (InGa2) 4.00 5.62 6.45 6.12 6.61 0.34"]}, "run_times": ["r²SCAN ground state, with core levels and field gradients, in VASP, 2 runs (179 to 180 atoms): 686 to 750 s each on 16 vCPUs (AMD EPYC, Intel Xeon).", "LAK ground state, with core levels and field gradients, in VASP (179 atoms): 1,655 s on 16 vCPUs (AMD EPYC).", "HSE06 ground state, with core levels and field gradients, in VASP (179 atoms): 3,514 s on 16 vCPUs (Intel Xeon)."]}